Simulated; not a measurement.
{"formula": "ZnO", "space_group": "P6_3mc", "property": "point defect", "of": {"defect": "P on Zn's site"}, "method": {"name": "HSE06 supercell at one k-point, with the atoms relaxed from where r²SCAN left them after a search in PBEsol, and corrected for its size, with r²SCAN's changes of energy in a larger supercell of 140 atoms", "program": "VASP 6.6.1, with our DFT code for the band gap and the permittivities, and pydefect 0.10.1 for the correction", "known_error": "This sort of defect wasn't checked systematically, but donors' levels deeper than 0.1 eV were 0.3 eV from measured ones on average, and anion vacancies' 0.5 eV; those tests had no larger supercell and no relaxation in the hybrid. This method failed a later check on impurities of many sorts, though it would have passed without the cases in Ge. It missed 11 of 52 measured levels, and we allowed at most a fifth. With each missed one put at a band edge, it was off by 17% of the gap on average, and a guess of mid-gap by 24%. That leaves out 54 more, which it hadn't settled or hadn't been run for. Of the 33 in hosts other than Ge it missed 2, and was off by 9%, against that guess's 24%."}, "notes": ["Charges from +3 to +1 were calculated, in a supercell of 72 atoms whose images lie 9.7 Å apart. There, at one mean-value k-point, away from Γ, VASP relaxed twelve defect structures with PBEsol, and then, with r²SCAN, the best at each charge that the defect held. A relaxation stops, often at its first step in the second functional, once it is predicted to gain under 4 meV more in the first or 8 meV in the second, and that gain is counted. One that runs out of steps may have up to 50 meV left. The size correction (after Kumagai and Oba) uses a static permittivity of 8.8 to 9.7 by axis.", "Only the nearest neighbours are listed, so longer bonds may be left out.", "The remaining notes are on the crystal's structure and ground state.", "The gap of an oxide of Zn, Cd, In or tetravalent Sn in r²SCAN is often half the real one."], "caution": "Some of these results are doubtful; see the notes after them.", "values": {"host_band_gap_eV": 2.53, "stable_charges": null, "transition_levels": [{"charges": "+3/+2", "above_valence_band_eV": null, "below_conduction_band_eV": null}, {"charges": "+2/+1", "above_valence_band_eV": null, "below_conduction_band_eV": null}, {"charges": "+1/0", "above_valence_band_eV": null, "below_conduction_band_eV": null}]}, "structure": {"cell": {"a": 3.235, "c": 5.212}, "sites": [["Zn", "2b", "1/3", "2/3", 0], ["O", "2b", "1/3", "2/3", 0.3795]], "relaxed_in": "r²SCAN", "starting_structure": "a measured one from the Crystallography Open Database"}, "ground_state": {"method": "r²SCAN", "program": "our DFT code", "energy_above_hull_meV_per_atom": 0, "magnetic_order": "none"}, "notes_on_the_results": {"notes": ["VASP then relaxed the perfect cell and three of the defect's structures in HSE06, on the same lattice. The perfect cell's atoms hardly moved. The valence-band top is the perfect cell's highest level, moved by r²SCAN's step from its k-point to the true top, and the gap of 2.5 eV is HSE06's by our DFT code.", "With r²SCAN, VASP also relaxed the states that are stable or nearly so in a larger supercell, of 140 atoms whose images lie 12.4 Å apart, and corrected them likewise. That changed their energies by −0.19 eV at +3. HSE06 wasn't run in that cell, and its energies at those charges are given the same changes.", "As the Fermi level rises through the gap, the defect's charge seems to go from +3 to +2, then +1, then 0. (+3/+2) isn't settled: at a charge of +2, no state was found that holds its electron, but with a calculated band mass of 0.2 free-electron masses that would be bound too tightly for a hydrogen-like model. (+2/+1) isn't settled: at a charge of +2, no state was found that holds its electron, but with a calculated band mass of 0.2 free-electron masses that would be bound too tightly for a hydrogen-like model. (+1/0) isn't settled: at a charge of +1, a further electron may well be held like the one before it, but this method can't show by how much. It isn't known whether the defect can turn negative.", "Counting from the valence-band top, the study from r²SCAN's energies, in the same gap, has (+3/+2) not settled; (+2/+1) not settled; (+1/0) not settled. Not all of that study's levels are settled.", "At a charge of +3, it has 4 O at 1.56 Å, where Zn had 4 O at 1.97 Å.", "In HSE06 some of the charge is in a band at a charge of +2, so that state is left out.", "The defect's own relaxation in HSE06 gained 0.01 eV at +3 and 0.02 eV at +1.", "These further numbers aren't settled. A state at a charge of +2 isn't counted, since some of the charge is in a band. If it is counted, then by HSE06's own states, at +3, +2 and +1, (+3/+2) lies 0.14 eV below the conduction-band bottom, and (+2/+1) lies 0.98 eV inside the conduction band. The energy of so spread an electron depends on the cell. At its one k-point, the perfect crystal's lowest empty level lies 0.88 eV above the conduction-band bottom, and the electron gains up to 0.15 eV by exchange with itself.", "HSE06 often makes so wide a gap too narrow, by a few tenths of an eV or, in the widest, by over 2 eV, so levels may lie further from one edge or both than is given, and one just inside the true gap may be missed.", "This defect has settled charges or levels only in r²SCAN, so no other functional confirms them. The defect wasn't calculated in DD-RSH-CAM.", "Across a series of dopants on Zn's site in this crystal, r²SCAN and HSE06 mostly agree on the trend of the levels that both give as values. Among 14 dopants, 63 pairs of those levels have the same charges and lie at least 5% of the gap apart in some functional, and both put 62 of these pairs in the same order. That leaves out any level that one of them doesn't settle, on which they may agree less. On whether a dopant can turn positive, negative, both or neither anywhere in the gap, they agree for 13 of the 13 whose stable charges both give. DD-RSH-CAM has too few of those levels to be compared."]}, "run_times": {"this_property": ["Our DFT code, r²SCAN single point (4 atoms, 245 k-points): 4 s on 4 vCPUs (Intel Xeon Platinum 8488C).", "Our DFT code, HSE06 single point with band energies (4 atoms, 405 k-points, bands at 1 k-point): 16 s on 16 vCPUs (AMD EPYC).", "Our DFT code, r²SCAN single point with band energies (4 atoms, 486 k-points, bands at 4 k-points): 6 s on 4 vCPUs (Intel Xeon Platinum 8488C).", "Our DFT code, r²SCAN DFPT Γ-point phonons, permittivity and Born charges with their ground state (4 atoms, 600 k-points, further k-points of its own for the field's response): 44 s on 4 vCPUs (Intel Xeon).", "pydefect, finite-size charge corrections, 18 runs: 2 to 3 s each on 4 vCPUs, summing to 37 s.", "Its runs, timed or not, include those on the perfect crystal, and the semilocal search for the defect's structures."]}}